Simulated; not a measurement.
{"formula": "TiMnPd6", "space_group": "P4/mmm", "property": "magnetic ground state among collinear orders", "method": {"name": "r²SCAN", "program": "dft", "known_error": "On metals of V to Ni other than oxides and halides in our tests, it told rightly whether a magnet has a net moment or is an antiferromagnet in 82 of 96, made strong magnets' net moments 14% too large on average, and gave moments to 13 of 22 that have no magnetic order. Its competing phases and elements may have used any of our builds. Put on one zero, their energies agreed within 0.13 meV per atom in nine of ten, but about one magnetic run in fifty ended in another state."}, "notes": ["The moments are spins alone, and a site's is that within a sphere whose radius is about 0.4 of its atom's shortest bond.", "A label such as Pd2 counts that element's sites, in the structure's order.", "Plain r²SCAN's moments in the antiferromagnetic metals that we tested were about right where the measured ones are large, but 1 to 2 μB too high where those are about 2 μB or less. Plain r²SCAN also gives moments, small or large, to many metals that have no magnetic order."], "caution": "Some of these results are doubtful; see the notes after them.", "structure": {"cell": {"a": 3.895, "c": 7.819}, "sites": [["Ti", "1a", 0, 0, 0], ["Mn", "1b", 0, 0, 0.5], ["Pd", "1c", 0.5, 0.5, 0], ["Pd", "1d", 0.5, 0.5, 0.5], ["Pd", "4i", 0, 0.5, 0.2451]], "relaxed_in": "r²SCAN", "starting_structure": "a calculated one from the Alexandria database"}, "values": {"magnetic_order": "antiferromagnetic", "kind_of_order_is_decided_in_this_method": false, "net_moment_μB_per_formula_unit": 0.0, "site_moments_μB": {"Mn": [4.22, -4.22], "Pd2": [0.09, -0.09], "Pd3": [0.06, -0.06]}, "list_of_orders": [{"order": "the ground state's order (spins opposed in none of the Mn–Mn pairs at 3.90 Å and all at 7.82 Å)", "energy_meV_per_magnetic_atom": -3.1}, {"order": "spins opposed in none of the Mn–Mn pairs at 3.90 Å and half at 7.82 Å", "energy_meV_per_magnetic_atom": -0.6}, {"order": "parallel spins", "energy_meV_per_magnetic_atom": 0}, {"order": "spins opposed in 1/4 of the Mn–Mn pairs at 3.90 Å and all at 7.82 Å", "energy_meV_per_magnetic_atom": 21}, {"order": "spins opposed in all of the Mn–Mn pairs at 3.90 Å and none at 7.82 Å", "energy_meV_per_magnetic_atom": 61}]}, "ground_state": {"method": "r²SCAN", "program": "dft", "energy_above_hull_meV_per_atom": 0}, "notes_on_the_results": {"notes": ["By their coarse meshes of k-points, the list's energies can be several meV off.", "The magnetic order is undecided, since the lowest states are too close to rank with confidence. One of them has a net moment of 4.6 μB per formula unit, and the values are for another. Spins are parallel out to 7.79 Å, and opposed in all of the Mn–Mn pairs at 7.82 Å and in none at 8.71 Å. The spins form alternating (001) layers, 7.8 Å apart.", "This is the lowest state found from eight collinear starts. The list's distances and energies, per Mn, are from rougher runs with fewer k-points, on the structure relaxed from parallel spins. With the full k-points, and relaxed only where that promised a gain, this state lies 4.0 meV per Mn below parallel spins. Relaxing this order promised next to no gain, so its structure is the one to which the parallel start relaxed. The list leaves out further states, from +24 up."]}}